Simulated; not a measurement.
{"formula": "Sc5Pd4Au", "space_group": "P4/mmm", "property": "optical response and colour of a metal", "method": {"name": "r²SCAN", "program": "dft", "known_error": "In our tests on 21 metals, its reflectance near 633 nm missed the measured one by 4 percentage points in the median, but by 19 to 28 in copper, TiN and AuAl₂, and in an earlier test by 38 in VN."}, "notes": ["The spectrum is that of independent particles, without local fields or spin–orbit coupling. The free electrons' damping isn't calculated, but taken as 0.1 eV. The transitions between bands are smeared by 0.1 eV, and their lifetimes, which would smooth peaks and dips, are left out.", "A reflectance is a flat surface's at normal incidence, and the colour is that of its mirror reflection in daylight. They and ε are means over polarisations. The film is free-standing and has that mean ε, and the sunlight is AM1.5G. The sphere is far smaller than the wavelength, and a value for a range is a mean over photon energy. The dip is the lowest clear local minimum from 390 to 750 nm, and its place is only rough.", "The lowest plasmon is taken as the first energy at which ε₁ rises through zero with an ε₂ under 2, or under 5 if that zero is sharp. The strongest peak of energy loss can lie far higher. Over 8 eV ε₁ often grazes zero, so the plasmon can be many eV wide, and another zero could have counted. Its energy hasn't been tested against measurement."], "values": {"unscreened_plasma_energy_of_free_electrons_eV": 6.08, "least_unscreened_plasma_energy_over_polarisations_eV": 5.73, "polarisation_of_plasmon_and_onset": "none, as they are those of the mean ε", "lowest_plasmon_eV": 10.97, "interband_onset_eV": null, "reflectance_percent": {"450 nm": 20, "550 nm": 37, "633 nm": 58, "650 nm": 62}, "permittivity_at_633_nm": {"ε1": -4.6, "ε2": 5.0}, "dip_in_reflectance": {"wavelength_nm": 450, "reflectance_percent": 20}, "interband_ε2": {"0.5 eV": 19, "0.75 eV": 11, "1 eV": 16, "1.25 eV": 8.3, "1.5 eV": 6.2, "2 eV": 4.4, "3 eV": 4.8, "5 eV": 13}, "plasmonic_quality_−ε1/ε2_at_633_nm": 0.93, "colour_CIELAB": {"L*": 69, "a*": 9, "b*": 26, "C*": 28}, "sunlight_absorbed_by_an_opaque_piece_percent": 37, "daylight_through_a_10_nm_film_percent": 60, "width_of_hyperbolic_range_eV": 0.0, "absorption_of_a_small_sphere_in_water_um2_per_um3": {"400 to 700 nm": 31, "700 to 1350 nm": 6.4}, "mean_interband_ε2_from_800_to_2500_nm": 11}, "structure": {"cell": {"a": 3.312, "c": 16.562}, "sites": [["Sc", "1a", 0, 0, 0], ["Sc", "2g", 0, 0, 0.1973], ["Sc", "2g", 0, 0, 0.3948], ["Pd", "2h", 0.5, 0.5, 0.0983], ["Pd", "2h", 0.5, 0.5, 0.2959], ["Au", "1d", 0.5, 0.5, 0.5]], "relaxed_in": "r²SCAN", "starting_structure": "a calculated one from the Alexandria database"}, "ground_state": {"method": "r²SCAN", "program": "dft", "energy_above_hull_meV_per_atom": 3, "magnetic_order": "none"}, "notes_on_the_results": {"notes": ["The free electrons' plasma energy is 6.08 eV (6.2 across c and 5.7 along c). The mean ε₁ first rises through zero at 2.46 eV, but with an ε₂ of 4.7 that is too damped to count as a plasmon. With such a loss a zero counts only if its width is under a fifth of its energy, and this one's width is 1.65 eV. The lowest zero that is sharp, or has little loss, is the plasmon at 10.97 eV.", "Up to 8 eV, the mean ε₂ of the transitions between bands has a local peak of 17 at 4.7 eV. It is already over 1 at 0.3 eV, the lowest energy that is looked at, so no onset is given. A clear window, in which it stays under 1 just above the plasmon, is looked for only where the plasmon lies under 5 eV.", "Between 0.5 and 5 eV, a small sphere of it in water absorbs with its most prominent peak at 2.06 eV, where its cross-section for each volume is 45 μm² per μm³ and ε is −3.1 + 4.6i. The sphere's plasmon needs ε₁ near −3.5 and a small ε₂.", "From 2.37 eV to 2.53 eV, ε₁ is negative for one polarisation and positive for another, and that is the widest of several such stretches. But to count as hyperbolic it has to be larger in size than ε₂ in both, and no such range is 0.05 eV wide. Within that stretch it comes nearest at 2.49 eV, where ε is 0.46 + 4.8i across c and −0.48 + 4.2i along c."]}, "run_times": {"this_property": ["r²SCAN single point with independent-particle optics (10 atoms, 324 k-points, 162-point k-mesh for the optics, 177 bands, k·p interpolation between the k-points): 96 s on 4 vCPUs (AMD EPYC)."]}}